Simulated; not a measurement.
{"material": "amorphous SiO₂/largely crystalline HfO₂ with an oxide layer of 50% Ce and 50% Po", "family": "dipole layers between amorphous silica and largely crystalline hafnia", "design": {"dopant": "Ce", "codopant": "Po", "share": 50}, "added_cations_1e14_per_cm2": {"Ce": 3.63, "Po": 3.63}, "method": "Learned potentials made this structure. NEP89 quenched the two films, and PET-MAD relaxed them, and then, with every mass set to 25 u, melted the middle of the stack at 5000 K, held it at 3200 K for 4.5 ps, cooled it to 1400 K in 9 ps and then to 100 K, and relaxed it. r²SCAN at 500 eV (PAW, Γ point, dipole correction) then relaxed it for up to 12 steps, towards 0.12 eV/Å. Atoms tagged 0 stayed where the potentials put them, and those tagged 2 moved as one body. The undoped stacks' and crystalline oxides' values were calculated beforehand in the DFT code, with the same PAW files. A threshold shift is the vacuum step of a blank, which is the same stack with a layer of HfO₂, less this stack's.", "check_against_measurements": "This method missed its check: for six elements, differences between mean shifts were 0.32 V off, where 0.25 was allowed and predicting no change gives 0.44. That supports a large change's direction, and not its size. The other quantities are unchecked. No measured shift was compared for Ce. No measured shift was compared for Po.", "limits": "There is no silicon channel, gate metal or fixed charge, and the layer was put at the interface by hand. The potentials have no explicit long-range electrostatics. PET-MAD's energies favour large dipoles more than r²SCAN's do, so it probably exaggerates differences between layers. The slab's free faces can set its gap. The melt's height is fixed by an assumed volume for each oxide, which the added thickness mostly repeats.", "note": "This is one small glass. Its step scatters from glass to glass by 0.6 to 1.2 V, depending on the layer, so only the mean of many is a prediction. A state's shares are as the DFT code divides it among the atoms, and another division would give other shares.", "zero_of_the_shifts": "The blank only adds HfO₂ to HfO₂, which should shift nothing, yet its vacuum step lies 0.26 ± 0.05 V from that of the stack with no layer, for an unknown cause. So the zero of these shifts is unsure by about that much, and those from the blank were mostly more negative than the measured ones.", "threshold_shift_of_all_cells_V": {"mean": -0.741, "standard_error": 0.06, "cells": 122, "mean_from_the_stack_with_no_layer": -0.474}, "r2SCAN": {"vacuum_step_hafnia_less_silica_eV": -1.185, "slab_gap_eV": 1.564, "highest_filled_state_shares": {"O": 0.89, "Si": 0.0, "Hf": 0.03, "Po": 0.05, "Ce": 0.02}, "lowest_empty_state_shares": {"O": 0.04, "Si": 0.0, "Hf": 0.0, "Po": 0.0, "Ce": 0.96}, "threshold_shift_V": -0.645, "largest_force_left_eV_per_angstrom": 0.105, "dopants": {"Ce": {"effective_coordination_number": 5.86, "oxygen_bond_angstrom": 2.305, "share_of_its_oxygens_on_Si": 0.25, "share_of_its_oxygens_on_Hf": 0.75}, "Po": {"effective_coordination_number": 4.17, "oxygen_bond_angstrom": 2.123, "share_of_its_oxygens_on_Si": 0.5, "share_of_its_oxygens_on_Hf": 0.56}}, "Si_O_Si_bridges": 41, "oxygens_on_one_Si": 14, "O_O_bonds": 0}, "structure_from_the_learned_potentials": {"cell_angstrom": [10.5, 10.5, 30.0], "elements": "O O Si O O Si O O O O Si Si O Si O O Si Si Si O Si O O O Si Si O O O O Si Si O O O O Si O O O O O Si O Si Si O Si O O O O Si O O O O O O O O Si O Si Si Si O O Si O O O O O Hf O O O O O O Hf Hf Hf Hf O Hf Hf O O O O O O O Hf O Hf O O O O O O Hf O Hf Hf O O Hf O Hf O O O O O Hf Hf Hf O O Hf O O O Hf O O O Hf Hf O O Hf O O O O Hf Hf O O O O O O O O Po Ce O O Po Ce Ce Po Po O O Ce O O O O O O", "tags": "100111001101111001110010100101000110100000010100001100010110011111110101211221212111122111112222212112211222112221221111111122221112212212112222111111111111111111111111", "positions_angstrom": [[0.105, 5.906, 11.79], [4.109, 6.675, 7.622], [1.584, 4.051, 8.146], [9.881, 0.077, 12.555], [6.889, 4.259, 11.235], [1.544, 5.708, 11.006], [2.352, 7.379, 5.869], [8.678, 5.124, 7.763], [3.007, 1.43, 10.272], [8.935, 3.46, 9.842], [1.629, 8.667, 6.59], [9.668, 6.63, 12.908], [1.426, 3.389, 12.271], [1.948, 8.612, 9.772], [6.916, 7.092, 18.229], [1.655, 8.47, 8.216], [7.398, 9.168, 8.679], [8.687, 9.494, 13.056], [0.92, 10.07, 12.146], [4.449, 5.04, 13.875], [3.836, 0.393, 6.447], [2.869, 3.189, 7.678], [3.368, 2.893, 14.97], [0.127, 3.354, 7.981], [4.138, 6.191, 12.778], [7.943, 5.652, 6.399], [7.91, 9.407, 5.579], [0.943, 9.601, 10.604], [6.96, 10.434, 7.758], [1.846, 7.127, 10.294], [5.672, 6.67, 8.042], [6.789, 10.482, 6.138], [5.194, 10.15, 5.897], [3.405, 9.301, 9.89], [5.455, 7.004, 16.003], [5.534, 3.272, 6.804], [4.26, 7.811, 15.238], [0.074, 8.82, 6.102], [6.182, 8.06, 8.738], [6.534, 6.389, 6.711], [7.602, 4.289, 5.526], [2.514, 9.981, 6.195], [3.943, 3.288, 6.448], [5.37, 0.226, 10.508], [9.007, 8.393, 6.304], [4.739, 3.732, 14.796], [3.984, 0.674, 8.053], [2.973, 6.073, 6.616], [8.116, 2.613, 7.429], [3.692, 1.853, 5.694], [1.666, 0.935, 12.574], [1.61, 4.583, 9.783], [9.042, 3.619, 8.277], [3.614, 4.779, 5.794], [7.008, 1.477, 5.493], [5.176, 6.177, 11.517], [8.846, 6.849, 5.752], [4.356, 7.6, 13.592], [8.984, 3.114, 12.407], [8.65, 8.45, 7.903], [5.913, 5.393, 9.01], [3.981, 0.292, 9.643], [7.371, 1.692, 10.933], [8.034, 3.134, 11.111], [6.891, 0.183, 11.066], [5.544, 4.902, 10.563], [2.691, 5.762, 12.182], [4.348, 3.814, 10.62], [7.038, 2.917, 6.263], [7.777, 9.702, 10.121], [1.665, 5.462, 7.368], [3.728, 9.476, 20.801], [0.485, 5.942, 24.5], [4.041, 3.917, 18.689], [3.006, 4.202, 20.361], [8.125, 7.683, 22.492], [5.404, 0.688, 22.687], [6.703, 4.04, 18.619], [8.169, 2.432, 24.446], [4.108, 5.934, 20.9], [0.479, 2.442, 24.506], [10.411, 9.512, 19.021], [3.072, 7.584, 20.279], [10.119, 4.337, 16.634], [0.078, 2.272, 13.455], [0.478, 9.445, 24.507], [6.877, 4.183, 24.073], [7.737, 7.576, 20.377], [1.828, 5.725, 19.94], [0.779, 1.223, 15.126], [10.074, 9.038, 16.954], [9.756, 4.312, 18.935], [8.125, 4.181, 22.488], [8.169, 9.428, 24.452], [5.404, 4.188, 22.683], [1.627, 7.693, 24.078], [0.154, 0.69, 22.69], [5.415, 2.436, 19.139], [2.875, 7.699, 22.491], [4.166, 2.404, 20.855], [8.322, 5.209, 16.149], [8.125, 0.68, 22.494], [5.404, 7.691, 22.685], [10.299, 3.85, 14.701], [10.48, 2.222, 19.047], [0.152, 7.693, 22.691], [4.289, 2.439, 22.972], [6.875, 7.684, 24.076], [3.861, 0.942, 18.617], [1.441, 8.812, 13.045], [1.625, 0.693, 24.081], [8.174, 5.927, 24.446], [9.54, 2.437, 22.975], [0.967, 0.291, 20.138], [5.728, 2.436, 24.5], [2.92, 9.444, 24.451], [8.698, 1.772, 14.591], [9.375, 5.982, 20.861], [7.992, 4.201, 20.313], [0.082, 6.246, 19.224], [2.824, 0.793, 20.362], [1.274, 8.074, 19.435], [6.655, 9.279, 20.132], [7.746, 0.539, 20.342], [2.876, 4.191, 22.487], [2.925, 5.943, 24.442], [2.923, 2.446, 24.449], [9.542, 5.937, 22.974], [8.858, 9.334, 14.646], [6.821, 2.431, 20.596], [5.538, 4.166, 16.161], [9.538, 9.44, 22.978], [6.874, 0.683, 24.078], [9.055, 0.583, 18.832], [5.732, 5.937, 24.497], [4.292, 5.94, 22.969], [6.873, 5.828, 20.595], [0.154, 4.188, 22.689], [9.341, 2.406, 20.768], [2.723, 7.144, 15.475], [1.63, 4.19, 24.076], [4.288, 9.44, 22.976], [5.727, 9.436, 24.504], [2.875, 0.697, 22.494], [1.33, 3.256, 17.311], [7.343, 9.392, 16.87], [4.197, 7.761, 18.662], [9.262, 2.556, 17.214], [5.928, 2.953, 13.998], [1.695, 2.704, 20.05], [1.147, 8.392, 15.063], [9.042, 0.61, 16.3], [9.175, 7.752, 18.925], [9.121, 8.078, 12.368], [5.426, 5.599, 17.742], [5.454, 9.396, 17.975], [7.832, 3.944, 14.344], [2.27, 1.643, 16.502], [3.23, 2.531, 11.978], [6.486, 0.849, 18.567], [8.395, 5.746, 13.339], [8.431, 7.54, 16.622], [0.078, 6.226, 17.213], [0.751, 0.692, 17.714], [4.229, 9.295, 15.892], [10.438, 6.896, 14.401], [9.197, 9.436, 20.835], [7.251, 10.087, 12.543]]}, "structure_after_r2SCAN": {"cell_angstrom": [10.5, 10.5, 30.0], "elements": "O O Si O O Si O O O O Si Si O Si O O Si Si Si O Si O O O Si Si O O O O Si Si O O O O Si O O O O O Si O Si Si O Si O O O O Si O O O O O O O O Si O Si Si Si O O Si O O O O O Hf O O O O O O Hf Hf Hf Hf O Hf Hf O O O O O O O Hf O Hf O O O O O O Hf O Hf Hf O O Hf O Hf O O O O O Hf Hf Hf O O Hf O O O Hf O O O Hf Hf O O Hf O O O O Hf Hf O O O O O O O O Po Ce O O Po Ce Ce Po Po O O Ce O O O O O O", "tags": "100111001101111001110010100101000110100000010100001100010110011111110101211221212111122111112222212112211222112221221111111122221112212212112222111111111111111111111111", "positions_angstrom": [[0.065, 5.846, 11.737], [4.109, 6.675, 7.622], [1.584, 4.051, 8.146], [9.882, -0.024, 12.453], [6.85, 4.201, 11.22], [1.514, 5.662, 10.978], [2.352, 7.379, 5.869], [8.678, 5.124, 7.763], [2.948, 1.357, 10.233], [8.933, 3.49, 9.842], [1.629, 8.667, 6.59], [9.607, 6.532, 12.858], [1.364, 3.233, 12.159], [1.982, 8.556, 9.758], [6.964, 6.858, 18.079], [1.655, 8.47, 8.216], [7.398, 9.168, 8.679], [8.678, 9.4, 12.938], [0.944, 9.96, 12.1], [4.423, 4.825, 13.76], [3.836, 0.393, 6.447], [2.869, 3.189, 7.678], [3.339, 2.638, 14.785], [0.127, 3.354, 7.981], [4.085, 6.038, 12.741], [7.943, 5.652, 6.399], [7.91, 9.407, 5.579], [0.956, 9.542, 10.548], [6.96, 10.434, 7.758], [1.901, 7.075, 10.298], [5.672, 6.67, 8.042], [6.789, 10.482, 6.138], [5.194, 10.15, 5.897], [3.442, 9.241, 9.875], [5.381, 6.661, 15.941], [5.534, 3.272, 6.804], [4.185, 7.518, 15.253], [0.074, 8.82, 6.102], [6.182, 8.06, 8.738], [6.534, 6.389, 6.711], [7.602, 4.289, 5.526], [2.514, 9.981, 6.195], [3.943, 3.288, 6.448], [5.338, 0.222, 10.521], [9.007, 8.393, 6.304], [4.705, 3.484, 14.639], [3.984, 0.674, 8.053], [2.973, 6.073, 6.616], [8.116, 2.613, 7.429], [3.692, 1.853, 5.694], [1.715, 0.796, 12.556], [1.612, 4.542, 9.771], [9.042, 3.619, 8.277], [3.614, 4.779, 5.794], [7.008, 1.477, 5.493], [5.113, 6.106, 11.482], [8.846, 6.849, 5.752], [4.267, 7.41, 13.602], [8.94, 2.994, 12.364], [8.65, 8.45, 7.903], [5.913, 5.393, 9.01], [3.967, 0.249, 9.624], [7.363, 1.655, 10.821], [8.004, 3.092, 11.061], [6.87, 0.162, 11.039], [5.514, 4.847, 10.525], [2.63, 5.611, 12.173], [4.325, 3.749, 10.57], [7.038, 2.917, 6.263], [7.779, 9.682, 10.122], [1.665, 5.462, 7.368], [3.822, 9.06, 20.553], [0.573, 5.53, 24.301], [4.169, 3.593, 18.504], [3.098, 3.804, 20.18], [8.213, 7.271, 22.292], [5.492, 0.276, 22.487], [6.845, 3.596, 18.417], [8.257, 2.019, 24.246], [4.209, 5.516, 20.701], [0.567, 2.03, 24.306], [10.518, 9.119, 18.844], [3.145, 7.155, 20.097], [10.147, 3.986, 16.534], [0.063, 2.107, 13.343], [0.566, 9.033, 24.307], [6.965, 3.771, 23.874], [7.825, 7.191, 20.18], [1.897, 5.32, 19.807], [0.725, 0.975, 14.996], [10.175, 8.656, 16.74], [9.858, 3.927, 18.806], [8.213, 3.769, 22.288], [8.257, 9.016, 24.252], [5.492, 3.776, 22.484], [1.715, 7.281, 23.878], [0.242, 0.278, 22.49], [5.532, 2.046, 18.94], [2.963, 7.287, 22.291], [4.262, 2.008, 20.649], [8.301, 4.879, 16.12], [8.213, 0.268, 22.294], [5.492, 7.279, 22.486], [10.326, 3.64, 14.598], [10.586, 1.814, 18.888], [0.24, 7.281, 22.491], [4.377, 2.026, 22.773], [6.963, 7.271, 23.877], [3.97, 0.568, 18.419], [1.392, 8.678, 12.976], [1.713, 0.281, 23.881], [8.262, 5.515, 24.247], [9.628, 2.025, 22.775], [1.061, -0.099, 19.959], [5.816, 2.024, 24.301], [3.008, 9.032, 24.251], [8.619, 1.632, 14.532], [9.433, 5.608, 20.669], [8.081, 3.795, 20.12], [0.169, 5.869, 19.066], [2.928, 0.392, 20.161], [1.365, 7.667, 19.238], [6.746, 8.911, 19.98], [7.852, 0.152, 20.162], [2.964, 3.779, 22.288], [3.014, 5.531, 24.242], [3.011, 2.034, 24.25], [9.63, 5.525, 22.775], [8.884, 9.203, 14.513], [6.897, 2.022, 20.426], [5.541, 3.86, 15.989], [9.626, 9.028, 22.778], [6.962, 0.271, 23.878], [9.155, 0.164, 18.634], [5.82, 5.524, 24.298], [4.38, 5.528, 22.769], [6.944, 5.427, 20.308], [0.242, 3.776, 22.49], [9.418, 1.974, 20.569], [2.633, 6.936, 15.502], [1.718, 3.778, 23.876], [4.376, 9.028, 22.776], [5.815, 9.024, 24.304], [2.963, 0.285, 22.294], [1.395, 2.929, 17.144], [7.384, 9.028, 16.661], [4.273, 7.217, 18.477], [9.337, 2.19, 17.129], [5.858, 2.73, 13.762], [1.811, 2.295, 19.837], [1.137, 8.253, 15.008], [8.969, 0.314, 16.166], [9.266, 7.369, 18.72], [9.045, 7.962, 12.265], [5.54, 5.249, 17.674], [5.534, 8.99, 17.851], [7.738, 3.73, 14.256], [2.274, 1.326, 16.296], [3.191, 2.466, 11.892], [6.607, 0.462, 18.369], [8.361, 5.634, 13.34], [8.487, 7.174, 16.439], [0.142, 5.844, 17.064], [0.893, 0.308, 17.536], [4.25, 9.007, 15.905], [10.369, 6.809, 14.354], [9.298, 9.029, 20.633], [7.24, 10.06, 12.51]]}, "run_times": ["melt and quench of 2 cells with the learned potential PET-MAD, 64 runs (168 atoms): 2,161 to 6,933 s each on 4 vCPUs (AMD EPYC, Intel Xeon).", "r²SCAN relaxation, 127 runs (168 atoms): 713 to 6,654 s each on 16 vCPUs (AMD EPYC, Intel Xeon).", "HSE06 single point, 4 runs (168 atoms): 959 to 1,657 s each on 16 vCPUs (AMD EPYC, Intel Xeon).", "r²SCAN relaxation, with no result as it passed its time limit: 21,604 s on 16 vCPUs (Intel Xeon)."]}